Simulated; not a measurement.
{"formula": "O2F", "space_group": "Cm", "property": "magnetic ground state among collinear orders", "method": {"name": "r²SCAN+rVV10", "program": "dft", "known_error": "On insulators without a U in our tests, it told rightly whether a magnet has a net moment or is an antiferromagnet in 124 of 135, missed measured ordered moments by 0.4 μB on average, and gave an order to 9 of 22 that really have none. Its competing phases and elements may have used any of our builds. Put on one zero, their energies agreed within 0.13 meV per atom in nine of ten, but about one magnetic run in fifty ended in another state."}, "notes": ["The moments are spins alone, and a site's is that within a sphere whose radius is about 0.4 of its atom's shortest bond.", "A label such as O1 counts that element's sites, in the structure's order.", "Where the moments lie on non-metals, the gap in r²SCAN+rVV10 can be far narrower than a hybrid functional's."], "caution": "Some of these results are doubtful; see the notes after them.", "structure": {"cell": {"a": 4.953, "b": 4.985, "c": 3.417, "beta": 111.38}, "sites": [["O", "2a", 0, 0, 0], ["O", "2a", 0.2096, 0, 0.9176], ["F", "2a", 0.5204, 0, 0.3638]], "relaxed_in": "r²SCAN+rVV10", "starting_structure": "a calculated one from the Alexandria database"}, "values": {"magnetic_order": "antiferromagnetic", "kind_of_order_is_decided_in_this_method": true, "net_moment_μB_per_formula_unit": 0.0, "site_moments_μB": {"O1": [0.38, -0.38], "O2": [0.28, -0.28], "F": [0.19, -0.19]}, "list_of_orders": [{"order": "the ground state's order (spins opposed in all of the O1–O2 pairs at 2.84 Å, none at 2.92 Å and none of the O1–O1 pairs at 4.99 Å)", "energy_meV_per_magnetic_atom": 0}, {"order": "spins opposed in all of the O1–O2 pairs at 2.84 Å, all at 2.92 Å and none of the O1–O1 pairs at 4.99 Å", "energy_meV_per_magnetic_atom": 0.6}, {"order": "spins opposed in half of the O1–O2 pairs at 2.84 Å, all at 2.92 Å and all of the O1–O1 pairs at 4.99 Å", "energy_meV_per_magnetic_atom": 3.6}]}, "ground_state": {"method": "r²SCAN+rVV10", "program": "dft", "energy_above_hull_meV_per_atom": 4}, "notes_on_the_results": {"notes": ["By their coarse meshes of k-points, the list's energies can be several meV off.", "The crystal's relaxation began in space group P1 with 6 atoms in the primitive cell, and ended within 0.03 Å of the higher symmetry of space group Cm.", "Spins are parallel out to 1.17 Å, and opposed in all of the O1–O2 pairs at 2.84 Å and in none at 2.92 Å. The spins form alternating (010) layers, 2.5 Å apart.", "This is the lowest state found from 18 collinear starts. The list's distances and energies, per O, are from rougher runs with fewer k-points, on the structure relaxed from parallel spins. Some spins of a parallel start turned over by themselves, so there is no relaxed parallel state to compare with. One of the rougher runs did end with its spins parallel, at +7.8 on the list's scale. The list leaves out further states, from +3.7 up."]}}